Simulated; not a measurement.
{"formula": "Sr4Cu2O7", "space_group": "P2_1/c", "property": "point defect", "of": {"defect": "Pm on Sr's site", "site": ["Sr", "4e", 0.2876, 0.2247, 0.2051]}, "method": {"name": "r²SCAN supercell at one k-point, searched from several starting structures in PBEsol, corrected for its size, and set against HSE06's band edges, with the 4f electrons of Pm held in the core, as many as Pm³⁺ has", "program": "VASP 6.6.1, with our DFT code for the band edges and the permittivity, and pydefect 0.10.1 for the correction", "known_error": "This sort of defect wasn't checked systematically, but donors' levels deeper than 0.1 eV were 0.4 eV from measured ones on average, and anion vacancies' 0.6 eV; any level at which the 4f shell of Pm gains or loses an electron is missing, and so is any charge that needs one; formation energies were 0.5 eV off for Schottky and Frenkel pairs, nearly all in halides, and a like calculation of neutral oxygen vacancies was 0.8 eV off."}, "notes": ["Charges from +1 to −1 were calculated, in a supercell of 104 atoms whose images lie 10.9 Å apart. There, at one mean-value k-point, away from Γ, VASP relaxed eleven defect structures with PBEsol, and then, with r²SCAN, the best at each charge that the defect held. A relaxation stops, often at its first step in the second functional, once it is predicted to gain under 4 meV more in the first or 8 meV in the second, and that gain is counted. One that runs out of steps may have up to 50 meV left. The size correction (after Kumagai and Oba) uses a static permittivity of 11.6 to 16.5 by axis. Of two sites it is on the one that is lowest at a charge of +1, by 0.00 eV in PBEsol. Its other charges were started only there, and on another site its levels may differ.", "Only the nearest neighbours are listed, so longer bonds may be left out.", "The remaining notes are on the crystal's structure and ground state.", "In our tests on oxides and fluorides of Cu or Ag that is beyond divalent, the gap in r²SCAN was typically 45 to 65% narrower than HSE06's, which may itself be too wide."], "caution": "Some of these results are doubtful; see the notes after them.", "values": {"host_band_gap_eV": 2.17, "stable_charges": [1, 0], "further_charges_may_be_stable": true, "transition_levels": [{"charges": "+1/0", "above_valence_band_eV": null, "below_conduction_band_eV": null}], "formation_energy_with_fermi_level_at_valence_band_top_eV": {"+1": -1.38, "0": null}, "formation_energy_with_fermi_level_in_mid_gap_eV": -0.3, "growth_for_these_energies": {"chemical_potentials_from_elements_at_0_K_eV": {"Pm": -8.04, "Sr": -5.32}, "in_equilibrium_with": ["solid Sr₂CuO₃ from the Materials Project", "solid Pm₂O₃ from the Materials Project", "solid PmCu₂O₄ (structure by analogy)"]}}, "structure": {"cell": {"a": 6.711, "b": 5.449, "c": 10.74, "beta": 113.7}, "sites": [["Sr", "4e", 0.2876, 0.2247, 0.2051], ["Sr", "4e", 0.2876, 0.7339, 0.4397], ["Cu", "4e", 0.0006, 0.2437, 0.3831], ["O", "2a", 0, 0, 0], ["O", "4e", 0.0007, 0.5066, 0.7749], ["O", "4e", 0.3081, 0.7277, 0.1892], ["O", "4e", 0.3092, 0.2361, 0.4646]], "relaxed_in": "r²SCAN", "starting_structure": "a calculated one from the Materials Project"}, "ground_state": {"method": "r²SCAN", "program": "our DFT code", "energy_above_hull_meV_per_atom": 0, "magnetic_order": "none"}, "notes_on_the_results": {"notes": ["Aligned by the mean electrostatic potential, HSE06's valence-band top lies 0.77 eV below r²SCAN's, and its conduction-band bottom 0.35 eV above r²SCAN's, whose gap is 1.05 eV with the supercell's settings. Unless it is said below, a deep level stays put while those edges move, so its depth changes by that edge's shift.", "The level (+1/0) isn't settled: at a charge of 0, the search for a trapped electron found only one that has at most a quarter of its orbital on any one atom, and whose depth this method can't give. Such a carrier can still be a small polaron that one atom shares with its neighbours. By r²SCAN or r²SCAN+rVV10, with the self-interaction taken out, most that we examined had over two thirds of their orbital on seven atoms. It isn't known whether the defect can turn negative.", "At a charge of +1, it has 8 O at 2.39 to 2.61 Å, where Sr had 8 O at 2.48 to 2.75 Å.", "By these energies the crystal can't form from O₂ at 1000 K and 1 bar (−1.10 eV for O), so the growth that needs the least of that gas is taken, whether or not it is the best.", "The 4f electrons of Pm are held in the core, so any band edge, level or trapping that they would bring is left out. At a charge of −1 the extra electrons spread widely from each of the search's usual starting structures that settled in PBEsol, whose conduction band lies too low. So four distorted starting structures were relaxed again at a k-point where that band lies 0.08 eV higher. None gave a settled structure with those electrons localised in the gap. A DX centre isn't ruled out.", "These further numbers aren't settled. At a charge of 0 the search for a trapped electron found one that is bound by 0.41 eV, but only 23% of it lies on its leading atom. The distortion that traps the electron costs 0.27 eV, so that its light would peak at 1.49 eV.", "These numbers aren't settled, and are only for information. With the Fermi level at the valence-band top, the formation energy came out at 0.62 eV or less at a charge of 0. A bound isn't a run's energy, but that of the next charge with a weakly bound carrier added.", "With the Fermi level less than 1.38 eV above the valence-band top its energy is below zero, so it would form until it had pushed the Fermi level back."]}, "run_times": {"this_property": ["Our DFT code, r²SCAN single point (26 atoms, 36 k-points): 17 s on 4 vCPUs (AMD EPYC).", "Our DFT code, HSE06 single point with band energies (26 atoms, 50 k-points, bands at 5 k-points): 6.5 min on 16 vCPUs (AMD EPYC).", "Our DFT code, r²SCAN single point with band energies (26 atoms, 64 k-points, bands at 4 k-points): 11 s on 16 vCPUs (Intel Xeon).", "Our DFT code, r²SCAN DFPT Γ-point phonons, permittivity and Born charges with their ground state (26 atoms, 72 k-points, further k-points of its own for the field's response): 2.9 min on 16 vCPUs (AMD EPYC).", "pydefect, finite-size charge corrections, 16 runs: 2 to 6 s each on 4 vCPUs, summing to 46 s.", "Its runs, timed or not, include those on the perfect crystal, and any on an element, but not those behind its hull of competing phases."]}}